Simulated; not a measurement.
{"formula": "Sr4OI6", "space_group": "P6_3mc", "property": "lattice thermal conductivity", "of": {"temperature_K": 300}, "method": {"name": "the phonons' Boltzmann equation with three-phonon, four-phonon and isotope scattering, and wave-like tunnelling between branches, on forces from r²SCAN+rVV10", "program": "The DFT code, phono3py 4.13 and FourPhonon 1.3, with our own scripts for the force constants", "known_error": "In our test of r²SCAN near 300 K on 44 crystals that are bonded in three dimensions, it lay typically 13% above single crystals' measured values and 50% above polycrystals', and one in ten was off by a factor of 2."}, "notes": ["The conductivity is a mean over directions, for the perfect lattice as it is at 0 K, whether or not that survives to this temperature.", "The force constants were fitted to the forces in 64 randomly displaced supercells, with Born charges found by perturbation theory with r²SCAN.", "The strongest bonds set the cubic forces' share, which says little of a loosely held atom.", "The carriers' medians are weighted by the heat that each mode carries, and that of the free path needn't be the product of the other two. These medians follow whichever modes still carry the heat, so more scattering can raise them.", "Branches are counted from the lowest at each wavevector.", "The phonons' mesh has 343 wavevectors, and a listed mode's share of the heat is that of all its equivalent wavevectors together. The modes nearest Γ also stand for the longer waves that the mesh misses, so their shares, and those of the lowest frequencies, depend on the mesh.", "Tunnelling between branches is in the conductivity, and is left out of the shares of the heat and of the medians.", "An element's sites are numbered in the order in which the structure lists them.", "Wavevectors q are in the reciprocal axes of the conventional cell.", "The values leave out spin–orbit coupling.", "The remaining notes are on the crystal's structure and ground state.", "The gap of a halide in r²SCAN+rVV10 is typically 25 to 35% too narrow, by our tests.", "With spin–orbit coupling a gap in r²SCAN+rVV10 is usually too narrow, so it needn't be nearer the real one than the gap without."], "caution": "The crystal's structure or ground state is in some doubt; see the notes after the results.", "structure": {"cell": {"a": 10.465, "c": 8.068}, "sites": [["Sr", "2b", "1/3", "2/3", 0], ["Sr", "6c", 0.2061, 0.7939, 0.3881], ["O", "2b", "1/3", "2/3", 0.2952], ["I", "6c", 0.1342, 0.8658, 0.01], ["I", "6c", 0.4649, 0.5351, 0.6948]], "relaxed_in": "r²SCAN+rVV10", "starting_structure": "a measured one from the Crystallography Open Database"}, "values": {"conductivity_W_per_m_K": 0.6, "conductivity_by_axis_W_per_m_K": {"a": 0.56, "b": 0.56, "c": 0.68}, "isotopically_pure_conductivity_W_per_m_K": 0.6, "conductivity_in_100_nm_grains_W_per_m_K": 0.5, "conductivity_by_axis_within_one_100_nm_grain_W_per_m_K": {"a": 0.47, "b": 0.47, "c": 0.56}, "frequency_below_which_heat_is_carried_in_100_nm_grains_cm-1": {"50%": 27, "90%": 100}, "percent_of_heat_by_the_lowest_three_branches_in_100_nm_grains": 68, "lattice_thermal_diffusivity_mm2_per_s": 0.52, "isochoric_heat_capacity_MJ_per_m3_K": 1.15, "heat_carriers": {"median_free_path_nm": 16, "median_speed_km_per_s": 1.5, "median_lifetime_ps": 8.1, "percent_of_heat_capacity_that_carries_half_the_heat": 0.71}, "frequency_below_which_heat_is_carried_cm-1": {"50%": 23, "90%": 85}, "percent_of_heat_by_frequency_cm-1": {"0 to 20": 38, "20 to 40": 40, "40 to 60": 6, "60 to 80": 4, "80 to 100": 3, "100 to 120": 2, "120 to 140": 1, "over 140": 5}, "percent_of_heat_by_branch": {"1": 23, "2": 23, "3": 28, "4": 3, "5": 2, "6": 1, "7 to 66": 19}, "modes_that_carry_the_most_heat": [{"branch": 3, "at": "q = (1/7, 0, 1/7)", "equivalent_wavevectors": 12, "frequency_cm-1": 23, "speed_km_per_s": 2.8, "lifetime_ps": 15, "percent_of_heat": 7.5}, {"branch": 3, "at": "q = (1/7, 0, 0)", "equivalent_wavevectors": 6, "frequency_cm-1": 16, "speed_km_per_s": 3.0, "lifetime_ps": 19, "percent_of_heat": 6.0}, {"branch": 1, "at": "q = (1/7, 0, 0)", "equivalent_wavevectors": 6, "frequency_cm-1": 8, "speed_km_per_s": 1.5, "lifetime_ps": 62, "percent_of_heat": 5.1}, {"branch": 2, "at": "q = (1/7, 0, 1/7)", "equivalent_wavevectors": 12, "frequency_cm-1": 13, "speed_km_per_s": 1.7, "lifetime_ps": 20, "percent_of_heat": 3.7}, {"branch": 3, "at": "q = (0, 0, 1/7)", "equivalent_wavevectors": 2, "frequency_cm-1": 18, "speed_km_per_s": 3.0, "lifetime_ps": 25, "percent_of_heat": 3.4}, {"branch": 1, "at": "q = (1/7, 0, 1/7)", "equivalent_wavevectors": 12, "frequency_cm-1": 13, "speed_km_per_s": 1.5, "lifetime_ps": 21, "percent_of_heat": 3.3}, {"branch": 2, "at": "q = (1/7, 0, 0)", "equivalent_wavevectors": 6, "frequency_cm-1": 9, "speed_km_per_s": 1.6, "lifetime_ps": 34, "percent_of_heat": 3.1}, {"branch": 3, "at": "q = (1/7, 1/7, 1/7)", "equivalent_wavevectors": 12, "frequency_cm-1": 31, "speed_km_per_s": 2.3, "lifetime_ps": 7.8, "percent_of_heat": 2.2}], "heat_capacity_weighted_anharmonic_linewidth_percent_of_frequency": 3.4, "cubic_forces_at_classical_thermal_displacements_percent_of_harmonic": 20, "four_phonon_percent_of_heat_carrying_phonons_scattering": 11, "tunnelling_percent_of_conductivity": 24}, "ground_state": {"method": "r²SCAN+rVV10", "program": "dft", "energy_above_hull_meV_per_atom": 0, "magnetic_order": "none"}, "notes_on_the_results": {"notes": ["The conductivity would be 15% higher without four-phonon scattering, and unchanged in the relaxation-time approximation.", "Our own correction for the longest sound waves, which phono3py's mesh samples poorly, gives 12% of the conductivity.", "The grains' walls are taken to scatter every phonon. The conductivity in grains includes 0.14 W/(m K) of tunnelling, which was calculated again with the walls' scattering added to the modes' widths. The values by axis within one grain include tunnelling.", "Tunnelling isn't calculated again for the mean values without four-phonon scattering and with one isotope of each element, but is held at 0.14 W/(m K).", "By the fitted force constants, the lowest optical mode at Γ is 43 cm⁻¹, moving the atoms mostly perpendicular to c, with 57% of its kinetic energy on I (41% on I2 and 16% on I1) and 43% on Sr (38% on Sr1); and the lowest mode of the waves that double the cell, at M, is 23 cm⁻¹, moving the atoms mostly along c, with 69% of its kinetic energy on I (35% on I2 and 34% on I1) and 29% on Sr (21% on Sr2). Under 40 cm⁻¹ the fit can be off by tens of cm⁻¹, and can hide a weak instability. A mode can be low because its atoms are heavy, so these shares needn't show which atom is held most loosely.", "A separate calculation of its harmonic spectrum, by frozen waves, found no imaginary mode at its own wavevectors.", "The remaining notes are on the crystal's structure and ground state.", "The ground state's band edges weren't searched for again with spin–orbit coupling, so its gap with that may be too wide."]}, "run_times": {"this_property": ["Drawing of randomly displaced supercells: 1 s on 4 vCPUs (AMD EPYC).", "r²SCAN+rVV10 single point, 68 runs: from 14 s (88 atoms, 1 k-point) to 61 s (110 atoms, 4 k-points) on 16 vCPUs (AMD EPYC), summing to 31 min.", "r²SCAN DFPT permittivity and Born charges with their ground state (22 atoms, 3×3×3 k-mesh, further k-points of its own for the field's response): 38 s on 16 vCPUs (AMD EPYC).", "phono3py and FourPhonon, phonon Boltzmann transport with three-phonon scattering and randomly sampled four-phonon processes, after a fit of force constants to given forces (22 atoms, 343 three-phonon q-points): 2.3 min on 16 vCPUs (AMD EPYC).", "Together these used 9.0 vCPU-hours."]}}